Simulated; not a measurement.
{"formula": "Zr", "space_group": "P6/mmm", "property": "dilute substitutional solute", "of": {"solute": "Ir"}, "method": {"name": "r²SCAN supercell, relaxed in a fixed cell and corrected for its strain", "program": "dft", "known_error": "In pure non-magnetic metals, plain r²SCAN missed 22 measured heats of solution by 0.13 eV on average and up to 0.5, 32 changes of volume by 0.6 Å³ and up to 3.8, with transition metals' the worst, and 18 bindings with a vacancy by 0.07 eV and up to 0.2, and all three heats at saturation were 0.3 to 0.7 eV too high."}, "notes": ["One atom of Ir took the place of one of Zr in a supercell of 48 atoms that repeats every 10.1 Å, and the atoms were relaxed in the fixed cell. Each of two unlike sites was calculated.", "An element's sites are numbered in the order in which the structure lists them."], "values": {"replaces": "Zr", "site": ["Zr", "2d", "1/3", "2/3", 0.5], "heat_of_solution_from_its_element_eV": -1.01, "heat_of_solution_at_saturation_eV": 1.29, "change_of_volume_Å3_per_solute_atom": -6.9, "strongest_binding_with_a_neighbouring_vacancy_that_is_not_rare_eV": 0.34}, "structure": {"cell": {"a": 5.039, "c": 3.157}, "sites": [["Zr", "1a", 0, 0, 0], ["Zr", "2d", "1/3", "2/3", 0.5]], "relaxed_in": "r²SCAN", "starting_structure": "a calculated one from the Materials Cloud three-dimensional crystals database, as copied in the data set Massive Atomic Diversity"}, "ground_state": {"method": "r²SCAN", "program": "dft", "energy_above_hull_meV_per_atom": 0, "magnetic_order": "none"}, "notes_on_the_results": {"notes": ["Its heat of solution on Zr2 is −1.01 eV, counted from fcc Ir (space group Fm-3m), so dissolving it gives off heat. The heat would be −0.09 eV on Zr1. At saturation the heat on Zr2 is 1.29 eV, with a chemical potential, counted from the element at 0 K, of −2.30 eV for Ir, in equilibrium with elemental Zr and solid Zr₂Ir from Alexandria. That heat depends on how stable solid Zr₂Ir really is, for which only a predicted structure was used. The higher the heat at saturation, the less dissolves.", "With the Ir on Zr2, relaxing moves the nearest atoms: 11 Zr by between 0.97 Å inwards and 0.12 Å outwards. The Ir ends 0.56 Å off the site, and as nearest neighbours has 8 Zr at 2.72 to 3.07 Å. By the cell's stress and the host's bulk modulus, each atom of Ir would shrink the crystal by 6.9 Å³, or 30% of a mean atom's volume. The Ir has next to no moment.", "On Zr1 the Ir would change the volume by −13.7 Å³, ends 0.54 Å off the site, and has 7 Zr at 2.65 to 3.03 Å.", "Its binding energy with a vacancy of Zr2 at 2.91 Å is 0.34 eV, so they attract. There the Ir, which is on Zr2, moves 1.45 Å towards the empty site, which is 50% of the way. With other neighbours it is 0.42 eV for Zr1 at 3.31 Å and 0.07 eV for Zr2 at 3.16 Å. Each is counted from the solute and the vacancy in cells of their own, with every cell corrected for its strain. A lone vacancy takes 1.83 eV on Zr2 and 3.28 eV on Zr1. A kind that takes over 0.3 eV more than the cheapest is rare, and its binding doesn't count. In the cell that gives the binding of 0.34 eV, one Zr lies 8.1 Å away, about as far as the supercell reaches, yet its bond to one Zr, which is 5.6 Å from the defect, goes from 3.31 to 3.41 Å. So the distortion may be that of the defect and its copies together, and a lone one's may differ.", "No site between the atoms was calculated. Each cell was relaxed again after the Ir, or a lone vacancy's neighbour, had been pushed 0.3 Å off its place, so that no symmetry could hold it. That lowered the cell's energy by 0.31 eV for the lone Ir on Zr2 and 0.16 eV for the lone Ir on Zr1, and the results above are for those forms. A lower form may still have been missed. Zero-point motion and the entropy of vibrations are left out."]}, "run_times": {"this_property": ["Choice of a supercell: 3 s on 16 vCPUs (AMD EPYC).", "r²SCAN single point (3 atoms, 2,880 k-points): 9 s on 4 vCPUs (AMD EPYC).", "r²SCAN single point (47 atoms, 3×3×3 k-mesh, spin-polarised): 95 s on 16 vCPUs (AMD EPYC).", "r²SCAN single point, 2 runs (3 atoms, 2,880 k-points): 8 to 9 s each on 4 vCPUs (AMD EPYC).", "r²SCAN single point, 20 runs: from 36 s (48 atoms, 3×3×3 k-mesh, spin-polarised) to 4.4 min (48 atoms, 180 k-points) on 16 vCPUs (AMD EPYC), summing to 36 min.", "r²SCAN relaxation in a fixed cell, 22 runs (3×3×3 k-mesh): from 22 s (47 atoms, 4 steps) to 2.3 min (47 atoms, 10 steps) on 16 vCPUs (AMD EPYC), summing to 30 min.", "r²SCAN relaxation in a fixed cell (47 atoms, 3×3×3 k-mesh, 10 steps): 79 s on 16 vCPUs (AMD EPYC).", "Together these used 18 vCPU-hours.", "Its runs, timed or not, include those on the perfect crystal, but not any shared ones behind its elements' energies and its competing phases."]}}